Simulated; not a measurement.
{"formula": "SrLa2Si2", "space_group": "P4/mbm", "property": "relaxed structure and formation energy", "method": {"name": "r²SCAN", "program": "dft", "known_error": "On alloys and other crystals with few anions or none in our tests, it missed measured formation enthalpies by 0.05 eV per atom and volumes by 1.5% on average. Its competing phases and elements may have used any of our builds. Put on one zero, their energies agreed within 0.13 meV per atom in nine of ten, but about one magnetic run in fifty ended in another state."}, "notes": ["A learned potential took the relaxation's first steps, and DFT finished it. No distortion of lower symmetry was looked for, except any that an order of spins or orbitals brings, so the crystal may be unstable against one.", "The hull is built from a list of measured and predicted phases of these elements, in the same method. Most of those were relaxed by a learned potential and then loosely by DFT, which in a few left the potential's cell as it was.", "The states at the Fermi level are averaged over about 0.1 eV.", "The formation energy is relative to fcc Sr (ferromagnetic in r²SCAN, unlike the real metal; the moments lower that metal by about 8 meV per Sr atom), double hcp La and diamond Si.", "Our list of phases has no other structure of this formula, so none was compared."], "structure": {"cell": {"a": 8, "c": 4.555}, "sites": [["Sr", "2a", 0, 0, 0], ["La", "4h", 0.176, 0.676, 0.5], ["Si", "4g", 0.3934, 0.8934, 0]], "relaxed_in": "r²SCAN", "before_relaxation": {"source": "a guess, made by putting other elements into another crystal's structure, and relaxing or resizing it with learned potentials", "space_group": "P4/mbm", "cell": {"a": 7.962, "c": 4.448}, "sites": [["Sr", "2a", 0, 0, 0], ["La", "4h", 0.1735, 0.6735, 0.5], ["Si", "4g", 0.3931, 0.8931, 0]]}}, "values": {"formation_energy_eV_per_atom": -0.655, "energy_above_hull_meV_per_atom": 18, "cohesive_energy_eV_per_atom": 4.45, "band_gap_eV": 0.0, "states_at_fermi_level_per_eV_per_atom": 0.38, "unenhanced_sommerfeld_coefficient_mJ_per_K2_per_mol_of_atoms": 0.89, "density_g_per_cm3": 4.8, "volume_Å3_per_atom": 29.15, "magnetic_order": "none", "dimensions_of_bonding": 3, "is_polar": false, "nearest_neighbours_Å": {"Si–Si": 2.41, "La–Si": 3.26, "Sr–Si": 3.26}, "neighbours": {"Sr": "4 Si at 3.26 Å and 8 La at 3.73 Å", "La": "6 Si (4 at 3.26 and 2 at 3.35 Å), 4 Sr at 3.73 Å and 1 La at 3.98 Å", "Si": "1 Si at 2.41 Å, 6 La (4 at 3.26 and 2 at 3.35 Å) and 2 Sr at 3.26 Å"}, "lowest_mixture_of_other_formulas": [{"formula": "La4Si3", "space_group": "I-43d", "share_of_atoms": 0.7, "formation_energy_eV_per_atom": -0.762, "structure_is_by_analogy": true}, {"formula": "Sr2Si", "space_group": "Pnma", "share_of_atoms": 0.3, "formation_energy_eV_per_atom": -0.463, "structure_is_from": "the Materials Project"}], "energy_above_that_mixture_meV_per_atom": 18}, "notes_on_the_results": {"notes": ["The relaxed crystal is itself among the listed phases, one built by analogy with a form of La₂MgSi₂.", "No lower state came from starting with parallel or opposed spins."]}, "run_times": {"relaxation_and_ground_state": ["The learned potential PET-MAD, first guess at the structure, which DFT may not use (10 atoms): 12 s on 4 vCPUs (Intel Xeon).", "r²SCAN single point, 8 runs (10 atoms): from 10 s (128 k-points, light settings) to 57 s (128 k-points, spin-polarised, light settings) on 4 vCPUs (AMD EPYC), summing to 3.0 min.", "r²SCAN single point, 3 runs (20 atoms, 64 k-points, spin-polarised, light settings): 10 to 22 s each on 16 vCPUs (AMD EPYC), summing to 45 s.", "r²SCAN relaxation (10 atoms, 160 k-points, 5 steps): 13 s on 16 vCPUs (AMD EPYC).", "r²SCAN single point with band energies (10 atoms, 160 k-points, bands at 84 k-points): 15 s on 16 vCPUs (AMD EPYC).", "Together these used 32 vCPU-minutes."]}}